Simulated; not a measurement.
{"formula": "Y2SnI2", "space_group": "R-3m", "property": "Mössbauer parameters", "of": {"nucleus": "119Sn"}, "method": {"name": "r²SCAN+rVV10", "program": "dft", "known_error": "In our tests its isomer shifts missed 27 measured ones by 0.12 mm/s on average, and its splittings were typically a quarter off, and too large for tin(II)."}, "notes": ["The parameters are for atoms at rest. Velocities are for the γ ray of 23.87 keV. The splitting has the sign of eQVzz, for the excited level's tabulated quadrupole moment Q of −132 mb (Stone, IAEA, INDC(NDS)-0833, 2021).", "The isomer shift is against CaSnO₃ or SnO₂, from the density at the nucleus by a straight line that is fitted to the measured shifts of 27 sites. How well it ranks similar crystals hasn't been tested.", "Spin–orbit coupling is left out, which can move the gradients at and beside Sn and I. In our tests it moved some heavy elements' by next to nothing, and Bi's in Bi₂Se₃ by over half.", "The remaining notes are on the crystal's structure and ground state.", "With spin–orbit coupling a gap in r²SCAN+rVV10 is usually too narrow, so it needn't be nearer the real one than the gap without."], "caution": "The crystal's structure or ground state is in some doubt; see the notes after the results.", "structure": {"cell": {"a": 4.363, "c": 31.852}, "sites": [["Y", "6c", 0, 0, 0.3863], ["Sn", "3a", 0, 0, 0], ["I", "6c", 0, 0, 0.2199]], "relaxed_in": "r²SCAN+rVV10", "starting_structure": "a calculated one, made by putting other elements into a structure from the Materials Project or the Crystallography Open Database and relaxing it with the learned potential PET-OMat"}, "values": {"sites": {"Sn": {"isomer_shift_mm_per_s": 1.85, "quadrupole_splitting_mm_per_s": 0.03, "Vzz_1e21_V_per_m2": -0.33, "asymmetry": 0, "Vzz_axis": "along c"}}}, "ground_state": {"method": "r²SCAN+rVV10", "program": "dft", "energy_above_hull_meV_per_atom": 0, "magnetic_order": "none"}, "notes_on_the_results": {"notes": ["By Löwdin's projections, Sn's valence shell holds 1.38 s and 3.48 p electrons, of which the p orbital along the axis of Vzz holds 1.20 electrons, and the two across it 1.14 each on average. These counts move charge from anions to cations, so they compare only between sites with like neighbours, and to about 0.03 electron. In our tests an imbalance of under 0.2 electron followed the gradient poorly. In a few test crystals an s electron was worth about +3.6 mm/s of shift, and a p electron −0.4.", "The remaining notes are on the crystal's structure and ground state.", "In r²SCAN+rVV10, a gap as narrow as this crystal's is often half the real one, or less.", "Spin–orbit coupling takes the ground state's density of states at the Fermi level from 0.00 to 0.03 per eV per atom."]}, "run_times": {"this_property": ["r²SCAN+rVV10 single point with electric field gradients (5 atoms, 338 k-points): 16 s on 4 vCPUs (Intel Xeon).", "r²SCAN+rVV10 single point (5 atoms, 338 k-points): 21 s on 4 vCPUs (Intel Xeon).", "Together these used 2.5 vCPU-minutes."]}}